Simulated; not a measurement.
{"formula": "Na2B2S5", "space_group": "Pnma", "property": "elastic stiffness", "method": {"name": "r²SCAN, from the stresses under strains of about 1% with the atoms relaxed, at 0 K", "program": "dft", "known_error": "In our tests of r²SCAN on semiconductors and insulators without moments, the bulk modulus was typically 6% from the measured one (167 crystals), and the shear modulus 4%, mostly too high (57)."}, "notes": ["The constants are the independent ones, in Voigt's notation, with x along a and y in the plane of a and b.", "The first three moduli are a polycrystal's, as Hill's means of Reuss's and Voigt's bounds, and they give the sound speeds and the Debye temperature. The hydrostatic bulk modulus is a single crystal's, in the limit of zero pressure. The minimum conductivity is Cahill's estimate of what vibrations alone would carry in the same solid fully disordered, at high temperature, and isn't the crystal's.", "An elastically stable crystal can still have unstable vibrations.", "The remaining notes are on the crystal's structure and ground state.", "The gap in r²SCAN is typically 20 to 30% too narrow, by our tests."], "caution": "Some of these results are doubtful; see the notes after them.", "structure": {"cell": {"a": 12.518, "b": 7.447, "c": 8.314}, "sites": [["Na", "8d", 0.1661, 0.004, 0.0016], ["B", "4c", 0.0147, 0.25, 0.2913], ["B", "4c", 0.1227, 0.25, 0.5941], ["S", "4c", 0.1492, 0.25, 0.3775], ["S", "4c", 0.2283, 0.25, 0.7361], ["S", "4c", 0.4049, 0.25, 0.0657], ["S", "4c", 0.4845, 0.25, 0.8449], ["S", "4c", 0.4935, 0.25, 0.4193]], "relaxed_in": "r²SCAN", "starting_structure": "a measured one from the Crystallography Open Database"}, "values": {"bulk_modulus_GPa": 16.4, "shear_modulus_GPa": 7.5, "young_modulus_GPa": 19.5, "poisson_ratio": 0.3, "elastically_stable": true, "elastic_constants_GPa": {"C11": 33.5, "C12": 4.8, "C13": 16.7, "C22": 26.4, "C23": 6.6, "C33": 37.0, "C44": 3.3, "C55": 17.1, "C66": 3.0}, "density_g_per_cm3": 1.95, "hydrostatic_bulk_modulus_GPa": 15.9, "bulk_modulus_bounds_GPa": [15.9, 17.0], "shear_modulus_bounds_GPa": [5.7, 9.3], "universal_anisotropy_index": 3.2, "bulk_over_shear_modulus": 2.2, "young_moduli_along_x_y_z_GPa": [25.8, 25.1, 28.0], "linear_compressibilities_along_x_y_z_per_TPa": [18.9, 31.2, 12.9], "longitudinal_sound_speed_km_per_s": 3.68, "transverse_sound_speed_km_per_s": 1.96, "mean_sound_speed_km_per_s": 2.19, "debye_temperature_K": 234, "minimum_lattice_thermal_conductivity_W_per_m_K": 0.55}, "ground_state": {"method": "r²SCAN", "program": "dft", "energy_above_hull_meV_per_atom": 0, "magnetic_order": "none"}, "notes_on_the_results": {"notes": ["The crystal is so anisotropic that its polycrystal's shear modulus, and what follows from that, is only a rough guide."]}, "run_times": {"this_property": ["r²SCAN relaxation in a fixed cell for the elastic constants, 7 runs (36 atoms, 24 k-points): from 15 s (3 steps) to 39 s (6 steps) on 16 vCPUs (AMD EPYC), summing to 3.4 min."]}}